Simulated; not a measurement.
{"material": "amorphous Ge₁₀Si₅S₈₅", "nominal_atomic_percent": {"Ge": 10.0, "S": 85.0, "Si": 5.0}, "how_its_cells_were_made": "A learned potential (a NEP) cooled 6 melts of about 100 atoms (starting temperature 1200 K) at 0.7 K/ps, under 0.3 GPa, and another, PET-MAD, annealed them. VASP, in r²SCAN+rVV10 without spin, then relaxed each glass's atoms and volume at 0 K. The melts were cooled under a load, which was chosen to bring six trial glasses near their measured densities. So fast a quench leaves more disorder than a real glass has, and the composition may really crystallise or unmix.", "cells": 6, "density": {"method": "The volume that VASP's r²SCAN+rVV10 gave after the learned potential's quench.", "known_error": "It was about 4% under the measured density in 32 chalcogenide glasses and films.", "g_per_cm3": 2.17}, "thermal_conductivity": {"method": "Calculated by the harmonic theory of Allen and Feldman, in r²SCAN+rVV10 without spin, by our plane-wave PAW DFT code. That relaxed each cell's atoms again at its volume, to 0.003 eV/Å, and found its force constants by perturbation theory, at 300 eV and Γ. They were interpolated to 4×4×4 wavevectors, with the long-ranged forces of the Born charges. A mode's diffusivity sums its couplings to the others by the heat flux, and we gave that sum's delta function a Gaussian's standard deviation of 0.63 to 0.69 meV, which is four spacings of the lower half of the modes. The modes have Bose–Einstein statistics, and the structure is frozen at every temperature. Anharmonicity, the long free paths of sound waves, any electrons' heat and a film's interfaces are left out.", "known_error": "It usually reads low, and it failed its check on changes. For about 35 chalcogenide glasses and films at room temperature, it gave a median of about 0.75 of the measured value, and 0.6 to 1.15 for eight in ten. Most bulk selenides read about 0.7, as did Ge₂Sb₂Te₅, the best-measured film, while one laboratory's films and two Te-rich glasses mostly read high. It followed the changes among bulk Ge–Ga–Se glasses, but among like tellurides it did worse than assuming none. Other temperatures are unchecked, and many such glasses soften or crystallise below 600 K.", "numerical_tests": "In tests on about ten chalcogenide cells, another k-point moved the value at 300 K by up to 4%, and the recommended 500 eV by about 1% at most. Leaving out the Born charges' forces lowered it by 2 to 6%. VASP's force constants, with our own sum, gave 7% more in one cell. Twice the atoms moved GeSe₂'s by −1 ± 3%.", "at_300_k_w_per_m_k": 0.163, "its_standard_error_over_the_cells": 0.007, "by_cell_at_300_k_w_per_m_k": {"1": 0.163, "2": 0.186, "3": 0.172, "4": 0.142, "5": 0.167, "6": 0.147}, "thermal_diffusivity_at_300_k_mm2_per_s": 0.125, "by_temperature_w_per_m_k": {"100 K": 0.138, "150 K": 0.151, "200 K": 0.157, "250 K": 0.161, "300 K": 0.163, "400 K": 0.165, "500 K": 0.166, "600 K": 0.167}}, "minimum_thermal_conductivity": {"method": "Cahill and Pohl's formula, for comparison, with the speeds of sound from Voigt's averages of VASP's r²SCAN+rVV10 elastic constants. For those a learned potential proposed how the ions follow a strain.", "known_error": "It reads high. For about 35 chalcogenides, the value at 300 K was a median 1.3 times the measured one, and 1.1 to 2.1 for eight in ten. Such cells' Young's moduli average about 14% under the measured ones, so the speeds are probably a little low.", "longitudinal_and_transverse_speeds_km_per_s": [2.55, 1.4], "at_300_k_w_per_m_k": 0.32, "at_high_temperature_w_per_m_k": 0.33}, "thermodynamics": {"method": "Our harmonic sums over the same r²SCAN+rVV10 modes of our DFT code, at constant volume.", "known_error": "They weren't checked against measurements. They leave out anharmonicity, expansion, the glass transition and the configurational entropy.", "heat_capacity_j_per_g_k": {"100 K": 0.343, "150 K": 0.449, "200 K": 0.521, "250 K": 0.568, "300 K": 0.6, "400 K": 0.637, "500 K": 0.656, "600 K": 0.667}, "vibrational_entropy_at_300_k_j_per_k_and_mole_of_atoms": 31.0, "zero_point_energy_mev_per_atom": 45.2}, "vibrations": {"method": "Our sums over the same harmonic r²SCAN+rVV10 modes and Allen–Feldman diffusivities of our DFT code, with the cells pooled. A participation ratio is 1 where all atoms share a mode's energy equally.", "known_error": "They weren't checked against measurements. In four cells of various glasses, VASP's wavenumbers agreed within about 5 cm⁻¹ (root mean square). So small a cell describes the lowest band poorly, and overstates a localised mode's participation ratio.", "columns": ["per cent of the modes", "their mean diffusivity in mm²/s", "per cent of the conductivity at 300 K", "their mean participation ratio at Γ", "per cent of the infrared intensity at Γ, by the Born charges of every cell"], "by_wavenumber_per_cm": {"0 to 50": [10.6, 0.372, 36.4, 0.46, 0.1], "50 to 100": [15.9, 0.218, 31.8, 0.44, 0.6], "100 to 150": [12.4, 0.13, 14.5, 0.37, 1.9], "150 to 200": [10.5, 0.093, 8.5, 0.3, 3.5], "200 to 250": [9.1, 0.044, 3.4, 0.19, 2.7], "250 to 300": [3.4, 0.01, 0.3, 0.09, 1.3], "300 to 350": [4.2, 0.017, 0.5, 0.08, 6.2], "350 to 400": [10.7, 0.037, 2.8, 0.13, 32.8], "400 to 450": [8.1, 0.017, 0.9, 0.09, 11.7], "450 to 500": [8.8, 0.007, 0.4, 0.06, 7.2], "500 to 550": [5.1, 0.014, 0.4, 0.04, 22.5], "550 to 600": [1.2, 0.013, 0.1, 0.03, 8.9], "600 to 650": [0.2, 0.001, 0.0, 0.03, 0.8]}}, "dielectric_response": {"method": "Perturbation theory in r²SCAN+rVV10 by our DFT code, on one shifted k-point, with the ions' part from the harmonic modes at Γ. One soft mode can dominate that part in a cell, so these are medians over every cell.", "known_error": "These weren't checked against measurements, and defect levels in a quenched cell's gap can inflate them. In 99 chalcogenide cells the electronic constant was a median 6% above that of a method in VASP, and the static one 9%.", "electronic_dielectric_constant": 4.33, "static_dielectric_constant": 5.05, "mean_born_charges_e": {"Ge": 2.36, "S": -0.42, "Si": 2.43}}, "run_times": ["r²SCAN+rVV10 relaxation, perturbation theory with a field and Allen–Feldman sums in our DFT code, 6 runs (100 atoms): 443 to 559 s each on 16 vCPUs (AMD EPYC)."]}